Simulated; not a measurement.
{"formula": "BeCdGe2P4", "space_group": "I-4", "property": "band gap under pressure", "method": {"name": "r²SCAN, from cells of slightly less and more volume with the shape and atoms relaxed, at 0 K", "program": "dft", "known_error": "In our tests of r²SCAN on nine mostly stiff crystals without moments, the gap's dE/d ln V was on average 1.0 eV from the measured one and its dE/dP 7 meV per GPa, though a soft crystal's error per GPa can be many times that."}, "notes": ["The remaining notes are on the crystal's structure and ground state.", "The gap in r²SCAN is typically 20 to 30% too narrow, by our tests."], "caution": "Some of these results are doubtful; see the notes after them.", "values": {"gap_slope_with_pressure_meV_per_GPa": 22.6, "gap_slope_with_log_volume_eV": -1.84, "least_direct_gap_slope_with_log_volume_eV": null, "hydrostatic_bulk_modulus_GPa": 81.5}, "structure": {"cell": {"a": 5.444, "c": 10.735}, "sites": [["Be", "2a", 0, 0, 0], ["Cd", "2c", 0, 0.5, 0.25], ["Ge", "2b", 0, 0, 0.5], ["Ge", "2d", 0, 0.5, 0.75], ["P", "8g", 0.2247, 0.2538, 0.8854]], "relaxed_in": "r²SCAN", "starting_structure": "a calculated one from the Open Quantum Materials Database"}, "ground_state": {"method": "r²SCAN", "program": "dft", "energy_above_hull_meV_per_atom": 44, "band_gap_eV": 1.25, "magnetic_order": "none"}, "notes_on_the_results": {"notes": ["With 2% less and more volume (steps of 0.02 in ln V), and the shape and atoms relaxed, the pressure changes by +1.70 and −1.56 GPa, which is a bulk modulus of 81.5 GPa. Each 1% of volume changes a by 0.34% and c by 0.31%.", "The r²SCAN gap changes by +36 meV when squeezed and by −37 meV when stretched, so dE/d ln V is −1.84 eV and dE/dP is 22.6 meV per GPa.", "The least direct gap changes by +33 meV when squeezed and by −46 meV when stretched. Those make no single slope. The squeezed side alone gives a dE/d ln V of −1.65 eV and the stretched side −2.28, and neither counts as a result."]}, "run_times": {"this_property": ["r²SCAN relaxation in a fixed cell, 5 runs (8 atoms, 245 k-points): from 5 s (1 step) to 9 s (3 steps) on 16 vCPUs (AMD EPYC), summing to 36 s.", "r²SCAN single point with band energies, 3 runs (8 atoms, 75 k-points, bands at 25 k-points): 11 s each on 4 vCPUs (AMD EPYC), summing to 33 s.", "Together these used 12 vCPU-minutes."]}}